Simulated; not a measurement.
{"material": "ZrO2 with Sc on 12.5% of the cation sites and Mo on 6.25% of the cation sites, stress-free", "wanted": "its permittivity, stiffness and piezoelectric constants", "series": ["Fluorite oxides with 4 Sc on cation sites and 2 Mo on cation sites, in a cell of 32 formula units, stress-free: the host changes", "ZrO2 with 4 X on cation sites and 2 Mo on cation sites, in a cell of 32 formula units, stress-free: the element X changes", "ZrO2 with 2n Sc on cation sites and n Mo on cation sites, in a cell of 32 formula units, stress-free: the number n changes"], "method": "Plane-wave PAW DFT in our DFT code, at 0 K, in a neutral periodic cell of 32 formula units, Zr26Sc4Mo2O64, with a smooth cutoff centred at 570 eV (510 in HSE06). Structures were searched with the learned potential PET-MAD, and relaxed on the forces of r²SCAN+rVV10. The cations are in one fixed quasi-random arrangement. The search for the tetragonal phase leans against forms in which Hf and Zr lose their eighth bond, so such a form can lie lower. The cell's edges are relaxed and its angles held, but for the monoclinic one. Values in r²SCAN, PBEsol, LDA and HSE06 are each relaxed again in that functional, on its own lattice. Gaps are between the last filled and the first empty level on four k-points that include Γ, after a search for lower electronic states. Optical permittivities and Born charges are by perturbation theory, on k-points that our DFT code refines. The ions' harmonic response, the stiffness and the Berry phases are by finite differences on the k-point (¼, ¼, ¼), and in HSE06 on those four points.", "definitions": "Permittivities are relative and at fixed strain, stiffnesses are at fixed field, and piezoelectric constants are the proper ones. All are those of one domain, with no part from moving walls, hopping defects or a change of phase. Axes 1, 2 and 3 are x, y and z, which lie along or near each cell's a, b and c. In the polar phase a is the long axis, and c points along the polarisation as counted from the fluorite structure. The tetragonal phase has a cell like the fluorite's, and its fourfold axis is that of its largest shift, which is usually a. d33f is along c, with the plane across it clamped. A mean is a third of the trace. The effective polar frequency is that at which one vibration with all the Born charges' strength would give the ions' part of the permittivity. The shifts are means along axis 3, for a field or a strain along it, and linearity is tested only there. Coordinations are Hoppe's effective ones.", "known_errors": ["Mean errors of r²SCAN+rVV10 against measurements at room temperature, with marks that were set beforehand: monoclinic and polar fluorites' static permittivity, 17% on 4 values (mark 25%); bulk yttria-stabilised zirconia's static permittivity, 21% on 4 values (mark 20%) and 44% on 1 change with doping, which misses; doped tetragonal and cubic films' static permittivity, 41% on 6 values (mark 25%), which misses; yttria-stabilised zirconia's optical permittivity, 9% on 1 value (mark 10%).", "For HfO2 and its alloys alone, the sizes were off by these amounts: static permittivity −31 to +145% (8 values).", "For ZrO2 and its alloys alone, the sizes were off by these amounts: static permittivity −11 to +27% (6 values); optical permittivity +9% (1 value).", "Laboratories differ by up to about half on these permittivities. Stiffnesses, piezoelectric constants, strained films and uncompensated vacancies weren't checked against measurements.", "Against denser k-meshes, in one or two doped cells, the semilocal permittivities, stiffnesses and e33 moved by 0.2% at most, and the shears' e by under 2%, but the one k-point splits tetragonal HfO2's two equal principal values by up to 6%.", "In 16 polar cells VASP, along our DFT code's patterns of shifts, differed on average by 2.9% in the ions' part of ε33, 3.7% in e33 and 0.6% in C33.", "In 3 doped hafnias, the standard deviation between two or three quasi-random arrangements was 0 to 2% in the monoclinic phase's mean static permittivity, 1 to 5% in the polar one's, 18 to 39% in the tetragonal one's and 7 to 43% in e33.", "In 5 doped zirconias, the standard deviation between two or three quasi-random arrangements was 0 to 1% in the monoclinic phase's mean static permittivity, 1 to 10% in the polar one's, 2 to 7% in the tetragonal one's and 3 to 32% in e33."], "doubts": ["Some of these results are doubtful; see the notes after them."], "phases": {"polar orthorhombic (Pca2₁)": {"mean_static_permittivity": {"r²SCAN+rVV10": 26.5, "r²SCAN": 27.9, "PBEsol": 28.0, "LDA": 26.0, "HSE06": 26.9}, "static_permittivity_11_22_33": {"r²SCAN+rVV10": [21.3, 28.5, 29.8], "r²SCAN": [21.5, 30.3, 31.9], "PBEsol": [22.8, 30.6, 30.6], "LDA": [21.8, 28.2, 28.1], "HSE06": [20.7, 29.0, 31.0]}, "mean_optical_permittivity": {"r²SCAN+rVV10": 5.2, "r²SCAN": 5.16, "PBEsol": 5.7, "LDA": 5.73, "HSE06": 4.7}, "e33_C_per_m2": {"r²SCAN+rVV10": -2.0, "r²SCAN": -2.1, "PBEsol": -1.88, "LDA": -2.0, "HSE06": -1.97}, "e31_C_per_m2": {"r²SCAN+rVV10": -2.5, "r²SCAN": -3.13, "PBEsol": -2.35, "LDA": -1.83, "HSE06": -2.98}, "e32_C_per_m2": {"r²SCAN+rVV10": -2.24, "r²SCAN": -2.44, "PBEsol": -2.12, "LDA": -2.0, "HSE06": -2.1}, "e15_C_per_m2": {"r²SCAN+rVV10": -0.42, "r²SCAN": -0.5, "PBEsol": -0.43, "LDA": -0.33, "HSE06": -0.52}, "e24_C_per_m2": {"r²SCAN+rVV10": 0.67, "r²SCAN": 0.57, "PBEsol": 0.71, "LDA": 0.77, "HSE06": 0.27}, "d33_pm_per_V": {"r²SCAN+rVV10": -3.2, "r²SCAN": -3.2, "PBEsol": -2.9, "LDA": -3.7, "HSE06": -3.6}, "d31_pm_per_V": {"r²SCAN+rVV10": -6.0, "r²SCAN": -10.2, "PBEsol": -5.7, "LDA": -2.8, "HSE06": -12.0}, "d32_pm_per_V": {"r²SCAN+rVV10": -3.6, "r²SCAN": -3.7, "PBEsol": -3.5, "LDA": -3.3, "HSE06": -2.3}, "d15_pm_per_V": {"r²SCAN+rVV10": -5.9, "r²SCAN": -8.5, "PBEsol": -6.4, "LDA": -4.1, "HSE06": -11.9}, "d24_pm_per_V": {"r²SCAN+rVV10": 8.3, "r²SCAN": 7.3, "PBEsol": 9.5, "LDA": 9.5, "HSE06": 3.6}, "d33f_pm_per_V": {"r²SCAN+rVV10": -5.64, "r²SCAN": -6.08, "PBEsol": -5.46, "LDA": -5.61, "HSE06": -5.81}, "C11_C22_C33_GPa": {"r²SCAN+rVV10": [309, 349, 356], "r²SCAN": [265, 340, 351], "PBEsol": [303, 338, 345], "LDA": [352, 361, 358], "HSE06": [235, 347, 351]}, "C23_C13_C12_GPa": {"r²SCAN+rVV10": [110, 83, 110], "r²SCAN": [103, 63, 90], "PBEsol": [110, 86, 111], "LDA": [120, 107, 136], "HSE06": [104, 50, 86]}, "C44_C55_C66_GPa": {"r²SCAN+rVV10": [81, 72, 109], "r²SCAN": [77, 61, 101], "PBEsol": [75, 68, 103], "LDA": [81, 81, 115], "HSE06": [72, 47, 92]}, "Hill_bulk_and_shear_moduli_GPa": {"r²SCAN+rVV10": [179, 97], "r²SCAN": [160, 91], "PBEsol": [177, 92], "LDA": [199, 101], "HSE06": [150, 82]}, "gap_eV": {"r²SCAN+rVV10": 2.1, "r²SCAN": 2.15, "PBEsol": 1.82, "LDA": 1.78, "HSE06": 3.39}, "lattice_constants_A": {"r²SCAN+rVV10": [5.272, 5.043, 5.07], "r²SCAN": [5.294, 5.057, 5.085], "PBEsol": [5.256, 5.033, 5.058], "LDA": [5.204, 4.995, 5.015], "HSE06": [5.304, 5.048, 5.079]}, "what_explains_them_in_r²SCAN+rVV10": {"volume_per_cation_site_A3": 33.7, "density_g_per_cm3": 5.802, "by_element": {"Sc": {"coordination": 6.4, "bond_A": 2.15, "bader_charge_e": 2.13, "mean_born_charge_e": 4.1, "shift_against_O_pm_per_MV_per_cm": 1.05, "shift_against_O_pm_per_percent_of_strain": -1.53}, "Zr": {"coordination": 6.6, "bond_A": 2.139, "bader_charge_e": 2.69, "mean_born_charge_e": 5.4, "shift_against_O_pm_per_MV_per_cm": 1.0, "shift_against_O_pm_per_percent_of_strain": -1.29}, "Mo": {"coordination": 5.2, "bond_A": 1.905, "bader_charge_e": 2.84, "mean_born_charge_e": 6.29, "shift_against_O_pm_per_MV_per_cm": 1.01, "shift_against_O_pm_per_percent_of_strain": -1.66}, "O": {"coordination": 3.2, "bond_A": 2.114, "bader_charge_e": -1.31, "mean_born_charge_e": -2.65}}, "largest_shear_stress_that_the_held_shape_leaves_GPa": 0.3, "anions'_mean_polar_shift_A": 0.264, "effective_polar_frequency_per_cm": 299, "ions'_part_of_the_permittivity_33": {"linear": 24.7, "between fields of ±1 MV/cm": 24.7}, "with_the_ions_clamped": {"e33_C_per_m2": 0.64, "C33_GPa": 426}, "ions'_part_of_e33_C_per_m2": {"linear": -2.64, "between strains of ±0.5%": -2.64}}}, "tetragonal (P4₂/nmc)": {"mean_static_permittivity": {"r²SCAN+rVV10": 36.9, "r²SCAN": 40.7, "PBEsol": 39.5, "LDA": 33.7, "HSE06": 38.6}, "static_permittivity's_principal_values": {"r²SCAN+rVV10": [22.4, 41.5, 46.7], "r²SCAN": [22.4, 47.0, 52.7], "PBEsol": [24.7, 43.7, 50.1], "LDA": [26.6, 33.6, 40.9], "HSE06": [22.6, 43.1, 50.0]}, "mean_optical_permittivity": {"r²SCAN+rVV10": 5.16, "r²SCAN": 5.12, "PBEsol": 5.66, "LDA": 5.69, "HSE06": 4.74}, "Hill_bulk_and_shear_moduli_GPa": {"r²SCAN+rVV10": [186, 67]}, "gap_eV": {"r²SCAN+rVV10": 2.62, "r²SCAN": 2.63, "PBEsol": 2.34, "LDA": 2.29, "HSE06": 3.86}, "lattice_constants_A": {"r²SCAN+rVV10": [5.184, 5.089, 5.071], "r²SCAN": [5.212, 5.098, 5.082], "PBEsol": [5.161, 5.079, 5.06], "LDA": [5.083, 5.049, 5.018], "HSE06": [5.191, 5.084, 5.067]}, "share_of_Hf_and_Zr_with_eight_bonds_of_those_that_vacancies_allow": {"r²SCAN+rVV10": 0.92, "r²SCAN": 0.92, "PBEsol": 0.92, "LDA": 1.0, "HSE06": 0.92}, "what_explains_them_in_r²SCAN+rVV10": {"volume_per_cation_site_A3": 33.44, "density_g_per_cm3": 5.846, "by_element": {"Sc": {"coordination": 6.7, "bond_A": 2.174, "bader_charge_e": 2.14, "mean_born_charge_e": 4.07, "shift_against_O_pm_per_MV_per_cm": 1.89}, "Zr": {"coordination": 6.7, "bond_A": 2.154, "bader_charge_e": 2.7, "mean_born_charge_e": 5.47, "shift_against_O_pm_per_MV_per_cm": 1.63}, "Mo": {"coordination": 4.2, "bond_A": 1.812, "bader_charge_e": 2.83, "mean_born_charge_e": 6.0, "shift_against_O_pm_per_MV_per_cm": 1.33}, "O": {"coordination": 3.2, "bond_A": 2.111, "bader_charge_e": -1.32, "mean_born_charge_e": -2.66}}, "largest_shear_stress_that_the_held_shape_leaves_GPa": 0.3, "anions'_mean_tetragonal_shift_along_a_b_c_A": [0.25, 0.09, 0.0], "effective_polar_frequency_per_cm": 245, "ions'_part_of_the_permittivity_33": {"linear": 41.3, "between fields of ±1 MV/cm": 41.4}}}, "monoclinic (P2₁/c)": {"mean_static_permittivity": {"r²SCAN+rVV10": 21.2, "r²SCAN": 21.6, "PBEsol": 22.2, "LDA": 20.9, "HSE06": 20.9}, "static_permittivity's_principal_values": {"r²SCAN+rVV10": [16.9, 22.1, 24.5], "r²SCAN": [17.1, 22.5, 25.0], "PBEsol": [17.7, 23.0, 25.7], "LDA": [16.8, 21.7, 24.1], "HSE06": [16.6, 21.6, 24.4]}, "mean_optical_permittivity": {"r²SCAN+rVV10": 5.1, "r²SCAN": 5.05, "PBEsol": 5.56, "LDA": 5.57, "HSE06": 4.63}, "Hill_bulk_and_shear_moduli_GPa": {"r²SCAN+rVV10": [157, 89]}, "gap_eV": {"r²SCAN+rVV10": 2.09, "r²SCAN": 2.05, "PBEsol": 1.77, "LDA": 1.79, "HSE06": 3.19}, "lattice_constants_A": {"r²SCAN+rVV10": [5.26, 5.101, 5.212], "r²SCAN": [5.309, 5.129, 5.204], "PBEsol": [5.268, 5.103, 5.192], "LDA": [5.207, 5.058, 5.16], "HSE06": [5.312, 5.127, 5.175]}, "what_explains_them_in_r²SCAN+rVV10": {"angles_deg": [90.0, 90.0, 99.1], "volume_per_cation_site_A3": 34.53, "density_g_per_cm3": 5.662, "by_element": {"Sc": {"coordination": 6.5, "bond_A": 2.149, "bader_charge_e": 2.12, "mean_born_charge_e": 4.04, "shift_against_O_pm_per_MV_per_cm": 0.64}, "Zr": {"coordination": 6.7, "bond_A": 2.137, "bader_charge_e": 2.68, "mean_born_charge_e": 5.35, "shift_against_O_pm_per_MV_per_cm": 0.59}, "Mo": {"coordination": 5.9, "bond_A": 1.952, "bader_charge_e": 2.84, "mean_born_charge_e": 6.4, "shift_against_O_pm_per_MV_per_cm": 0.59}, "O": {"coordination": 3.3, "bond_A": 2.12, "bader_charge_e": -1.31, "mean_born_charge_e": -2.63}}, "largest_shear_stress_that_the_held_shape_leaves_GPa": 0.5, "effective_polar_frequency_per_cm": 342, "ions'_part_of_the_permittivity_33": {"linear": 16.9, "between fields of ±1 MV/cm": 16.9}}}}, "changes": {"from": "ZrO2, stress-free", "the polar phase's mean static permittivity": {"r²SCAN+rVV10": 1.5, "r²SCAN": 2.1, "PBEsol": 1.6, "LDA": 1.5, "HSE06": 2.1, "methods_agree_on_the_sign": "yes"}, "the polar phase's e33, in C/m²": {"r²SCAN+rVV10": -0.34, "r²SCAN": -0.62, "PBEsol": -0.32, "LDA": -0.22, "HSE06": -0.56, "methods_agree_on_the_sign": "yes"}, "the polar phase's d33 with its plane clamped, in pm/V": {"r²SCAN+rVV10": -1.21, "r²SCAN": -2.18, "PBEsol": -1.17, "LDA": -0.85, "HSE06": -2.25, "methods_agree_on_the_sign": "yes"}, "the tetragonal phase's mean static permittivity": {"r²SCAN+rVV10": -11.8, "r²SCAN": -16.1, "PBEsol": -12.0, "LDA": -6.5, "HSE06": -13.7, "methods_agree_on_the_sign": "yes"}, "the monoclinic phase's mean static permittivity": {"r²SCAN+rVV10": 1.4, "r²SCAN": 1.5, "PBEsol": 1.6, "LDA": 1.4, "HSE06": 1.7, "methods_agree_on_the_sign": "yes"}}, "r²SCAN+rVV10_structure_of_the_polar_phase": {"cell_A": [[10.543, 0.0, 0.0], [0.0, 10.086, 0.0], [0.0, 0.0, 10.139]], "fractional_positions": {"Sc": "0.9849 0.9924 0.0012; 0.4770 0.4903 0.4939; 0.5164 0.2615 0.2548; 0.2624 0.4899 0.7413", "Zr": "0.9876 0.9906 0.4997; 0.0198 0.7572 0.7519; 0.0130 0.7595 0.2486; 0.9854 0.4909 0.0007; 0.9877 0.4884 0.5005; 0.0179 0.2559 0.7484; 0.0173 0.2545 0.2466; 0.7717 0.9946 0.7495; 0.7655 0.9941 0.2497; 0.7395 0.7578 0.0074; 0.7381 0.7602 0.5001; 0.7628 0.4889 0.2554; 0.7293 0.2531 0.0064; 0.7351 0.2601 0.4986; 0.4815 0.9939 0.9998; 0.4881 0.0032 0.4919; 0.5141 0.7578 0.2496; 0.4846 0.4871 0.0112; 0.5118 0.2626 0.7544; 0.2618 0.9939 0.7521; 0.2645 0.9912 0.2493; 0.2326 0.7584 0.9984; 0.2330 0.7508 0.4951; 0.2669 0.4887 0.2516; 0.2344 0.2616 0.0004; 0.2394 0.2596 0.5015", "Mo": "0.7663 0.4881 0.7525; 0.5098 0.7631 0.7373", "O": "0.8604 0.8508 0.8720; 0.8882 0.8550 0.6239; 0.8644 0.8573 0.3760; 0.8807 0.8532 0.1260; 0.9306 0.5801 0.8103; 0.8087 0.5856 0.5859; 0.9280 0.5934 0.3284; 0.8177 0.5906 0.0738; 0.8502 0.3642 0.8675; 0.8853 0.3585 0.6272; 0.8679 0.3544 0.3746; 0.8835 0.3555 0.1215; 0.9321 0.0940 0.8224; 0.8190 0.0908 0.5733; 0.9334 0.0902 0.3233; 0.8187 0.0927 0.0759; 0.6029 0.8647 0.8636; 0.6372 0.8934 0.6255; 0.6162 0.8907 0.3748; 0.6343 0.8973 0.1186; 0.6960 0.6349 0.8167; 0.5636 0.6664 0.5907; 0.6809 0.6576 0.3291; 0.5717 0.6574 0.0730; 0.6166 0.3997 0.8759; 0.6494 0.3987 0.6399; 0.6202 0.3963 0.3843; 0.6319 0.3939 0.1292; 0.6782 0.1513 0.8285; 0.5685 0.1659 0.5752; 0.6814 0.1560 0.3277; 0.5653 0.1600 0.0702; 0.3628 0.8577 0.8712; 0.3954 0.8544 0.6315; 0.3650 0.8564 0.3786; 0.3855 0.8561 0.1242; 0.4500 0.6214 0.8190; 0.3182 0.5937 0.5708; 0.4312 0.5933 0.3186; 0.3198 0.5920 0.0694; 0.3685 0.3701 0.8766; 0.3875 0.3547 0.6260; 0.3648 0.3589 0.3773; 0.3815 0.3539 0.1279; 0.4327 0.0926 0.8210; 0.3185 0.0855 0.5698; 0.4326 0.0904 0.3204; 0.3167 0.0880 0.0665; 0.1143 0.8955 0.8738; 0.1399 0.8882 0.6241; 0.1136 0.8930 0.3733; 0.1354 0.8893 0.1260; 0.1817 0.6557 0.8223; 0.0626 0.6583 0.5694; 0.1791 0.6569 0.3194; 0.0638 0.6585 0.0685; 0.1076 0.3869 0.8770; 0.1352 0.3926 0.6238; 0.1157 0.3920 0.3747; 0.1333 0.3975 0.1246; 0.1877 0.1630 0.8183; 0.0703 0.1564 0.5731; 0.1841 0.1586 0.3220; 0.0716 0.1593 0.0723"}}, "notes_on_the_results": {"doubts": ["The polar phase's softest strain has a modulus of 71 GPa in r²SCAN+rVV10, 59 GPa in r²SCAN, 67 GPa in PBEsol, 80 GPa in LDA and 43 GPa in HSE06, so the constants d that involve it are uncertain."]}, "run_times": ["one phase's search with PET-MAD, and its r²SCAN+rVV10 relaxations in our DFT code, 6 runs (96 atoms): 173 to 334 s each on 8 vCPUs (AMD EPYC, Intel Xeon).", "r²SCAN+rVV10 relaxations and responses to fields and strains, for 3 phases, in our DFT code (96 atoms): 2,634 s on 16 vCPUs (AMD EPYC).", "the phases relaxed again in r²SCAN, in our DFT code, with steps from PET-MAD (96 atoms): 175 s on 8 vCPUs (AMD EPYC).", "r²SCAN relaxations and responses to fields and strains, for 3 phases, in our DFT code (96 atoms): 1,826 s on 16 vCPUs (AMD EPYC).", "the phases relaxed again in PBEsol, in our DFT code, with steps from PET-MAD (96 atoms): 108 s on 8 vCPUs (AMD EPYC).", "PBEsol relaxations and responses to fields and strains, for 3 phases, in our DFT code (96 atoms): 1,311 s on 16 vCPUs (AMD EPYC).", "the phases relaxed again in LDA, in our DFT code, with steps from PET-MAD (96 atoms): 143 s on 8 vCPUs (AMD EPYC).", "LDA relaxations and responses to fields and strains, for 3 phases, in our DFT code (96 atoms): 2,691 s on 16 vCPUs (Intel Xeon).", "HSE06 relaxations and responses to fields and strains, for 3 phases, in our DFT code (96 atoms): 381 s on one H100."]}